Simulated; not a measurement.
{"formula": "KBaPS4", "space_group": "Pnma", "property": "Bader charges", "method": {"name": "r²SCAN+rVV10, with Bader's analysis of the density", "program": "our DFT code", "known_error": "In our tests on over 100 crystals, our DFT code's and VASP's mean charges of an element differed by 0.01 e in the median, and by about 0.3 e at most, in perchlorates, where our DFT code's match a calculation with all the electrons."}, "notes": ["A Bader charge is not an oxidation state: in a salt it's usually smaller, and in an alloy it also counts how the atoms share the space.", "Our own script averages the atoms' charges, and gives any maximum of the density on a bond between two like atoms of a non-metal or metalloid to those atoms.", "The remaining notes are on the crystal's structure and ground state.", "The gap in r²SCAN+rVV10 is typically 20 to 30% too narrow, by our tests."], "structure": {"cell": {"a": 11.662, "b": 6.667, "c": 9.852}, "sites": [["K", "4c", 0.1107, 0.25, 0.1674], ["Ba", "4c", 0.1449, 0.25, 0.6133], ["P", "4c", 0.3188, 0.25, 0.8973], ["S", "4c", 0.4155, 0.25, 0.0719], ["S", "4c", 0.4157, 0.25, 0.7238], ["S", "8d", 0.2168, 0.002, 0.8927]], "relaxed_in": "r²SCAN+rVV10", "starting_structure": "a measured one from the Crystallography Open Database"}, "values": {"mean_charges_e": {"K": 0.86, "Ba": 1.51, "P": 1.6, "S": -0.99}, "mean_basin_volumes_Å3": {"K": 22.8, "Ba": 25.9, "P": 9.8, "S": 32.7}}, "ground_state": {"method": "r²SCAN+rVV10", "program": "our DFT code", "energy_above_hull_meV_per_atom": 0, "magnetic_order": "none"}, "run_times": {"this_property": ["Our DFT code, r²SCAN+rVV10 single point with Bader charges (28 atoms, 48 k-points): 25 s on 16 vCPUs (AMD EPYC)."]}}